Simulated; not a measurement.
{"formula": "Rb2MnO3", "space_group": "Cmcm", "property": "magnetic ordering temperature, exchange couplings and magnons", "method": {"name": "r²SCAN+U (U = 1.7 eV on Mn) fit to collinear orders' energies, with a classical Monte Carlo", "program": "The DFT code and UppASD 6.0.2", "known_error": "On oxides and fluorides with a U it was mostly too low, and came within a quarter of the measured ordering temperature for 7 of 9 in our first test but only 1 of 11 in a second, where it gave 0.1 to 2 times the measured one, and it was far too high for a ferromagnetic iodide."}, "notes": ["These values belong to the calculated collinear order, which may well not be the real one, and another order would have others.", "The couplings are from the energies of collinear orders, with the relaxed crystal held. 15 runs were made, in cells of up to 24 atoms. The k-meshes have 24 to 75 points.", "The model leaves out anisotropy, which can hold a collinear order against a small gain.", "The Curie–Weiss temperature is much rougher than an ordering temperature, and can have the wrong sign where couplings compete.", "A coupling's neighbours are the number of such pairs that an atom of its first site has, on average.", "With the same couplings, quantum spins S would have mean-field and Curie–Weiss temperatures (S + 1)/S times as large as these classical ones.", "With a U the couplings and magnons may still be too strong. Classical spins order too low, which can hide that in the temperature.", "The remaining notes are on the crystal's structure and ground state.", "In our tests on oxides, the gap in r²SCAN with a U missed measured ones by 0.5 eV on average, and was about as often too wide as too narrow.", "r²SCAN+U can choose the wrong magnetic order, or give one to a crystal that really has none."], "caution": "Some of these results are doubtful; see the notes after them.", "structure": {"cell": {"a": 10.313, "b": 7.196, "c": 5.425}, "sites": [["Rb", "8g", 0.1621, 0.1481, 0.25], ["Mn", "4c", 0, 0.5642, 0.25], ["O", "4c", 0, 0.8085, 0.25], ["O", "8e", 0.3799, 0, 0]], "relaxed_in": "r²SCAN+U (U = 1.7 eV on Mn)", "starting_structure": "a calculated one from the Alexandria database"}, "values": {"neel_temperature_K": null, "mean_field_temperature_K": null, "curie_weiss_temperature_K": -57, "model_keeps_the_order": false, "magnon_bandwidth_meV": null, "mean_spins_with_what_they_induce_μB": {"Mn": 3.0}, "chief_couplings": [{"pair": "Mn–Mn", "distance_Å": 2.87, "neighbours": 2, "spins": "opposed", "J_meV": -6.48}, {"pair": "Mn–Mn", "distance_Å": 5.43, "neighbours": 2, "spins": "parallel", "J_meV": -1.27}, {"pair": "Mn–Mn", "distance_Å": 6.83, "neighbours": 2, "spins": "opposed", "J_meV": 0.24}, {"pair": "Mn–Mn", "distance_Å": 7.2, "neighbours": 2, "spins": "parallel", "J_meV": 0.09}]}, "ground_state": {"method": "r²SCAN+U", "program": "dft", "energy_above_hull_meV_per_atom": 39, "magnetic_order": "antiferromagnetic"}, "notes_on_the_results": {"notes": ["They are fitted to E = −Σ J e·e over pairs of unit vectors, so a positive J favours parallel spins. There are 6 couplings, out to 7.2 Å, which take in those of longer bonds. Of the couplings, 2 are too small to tell from none, and taken as none. The fit misses the energies by 0.07 meV per spin, where those energies span 13 meV per spin.", "All of one atom's couplings add up to: Mn +10.1 meV. In such a sum each counts as positive where it favours this order. In the model, parallel spins lie 12 meV per spin above this order, with the structure held.", "Cooled in UppASD, the model ends in a spiral or canted state, 0.31 meV per spin below this order. That gain is 5.8% of the cooled state's energy. In that state the Mn–Mn pairs at 6.83 Å that are opposed in this order have a mean cosine of +1.00, and the Mn–Mn pairs at 7.20 Å that are parallel in this order have a mean cosine of −1.00.", "In a classical Monte Carlo (UppASD) the cooled state orders at 3.9 K, against 41 K in mean field. Since that state isn't the collinear order that was calculated, neither of its temperatures is given as a value. In one direction its order has next to no stiffness, since its layers or chains are hardly coupled or since couplings cancel, and a lone layer or chain of such spins never quite orders. So the Monte Carlo's figure is only an estimate: the temperature at which the order spreads across the finite sample that was simulated, or across one of its layers. Whether and where the real crystal orders would depend on its anisotropy and on quantum fluctuations, which are left out."]}, "run_times": {"this_property": ["r²SCAN+U single point, 11 runs (spin-polarised): from 11 s (12 atoms, 75 k-points) to 29 s (24 atoms, 32 k-points) on 4 vCPUs, summing to 3.8 min.", "r²SCAN+U single point, 4 runs (24 atoms, spin-polarised): from 10 s (32 k-points) to 15 s (30 k-points) on 16 vCPUs (Intel Xeon), summing to 51 s.", "UppASD, classical Heisenberg Monte Carlo temperature scan with the model's ground state (2 spins and 8 couplings per cell, supercells of some thousands of spins): 35 s on 16 vCPUs (Intel Xeon).", "Together these used 38 vCPU-minutes."]}}